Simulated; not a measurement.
{"series": "Ions by the loss of Br from SnF₄₋ₙBrₙ, in the gas", "what_changes": "the number of F ligands that Br replaces, n", "about": "These values are gathered from the members' own records, and the series may have further members that aren't given here. A pair of members is compared in the methods that have both. The methods disagree on it if two put it in opposite orders, each by more than any stated margin, and it's otherwise too close to tell if one is within that margin. Signs are counted likewise. A percentage is null where the mean size is within the margin. Agreement between methods doesn't show that they're right.", "quantities": [{"quantity": "the threshold at 0 K of dissociative attachment, with the electron on what is lost, in eV", "methods_and_checks": ["A threshold is the least energy that an electron has to bring for the parts at rest, with no barrier or resonance calculated, and a negative one means that the step gives out energy. Single points in PySCF, in a triple-zeta basis with diffuse functions (quadruple zeta for CCSD(T)), on ωB97X-D3(BJ) structures, with a shared spin–orbit shift and, unless the value is vertical, zero-point energy. A member may never have been made. Each ion has the lowest form that any start reached. Other isomers weren't searched for, and may lie lower. Thresholds of attachment aren't checked against measurements."], "members": [{"member": "e⁻ + SnF3Br → SnF3 + Br⁻", "ωB97M-V": -0.27, "PBE0-D3(BJ)": -0.25, "r²SCAN-D4": -0.31, "B2GP-PLYP-D3(BJ)": -0.19, "CCSD(T)": -0.15}, {"member": "e⁻ + SnF2Br2 → SnF2Br + Br⁻", "ωB97M-V": -0.29, "PBE0-D3(BJ)": -0.28, "r²SCAN-D4": -0.35, "B2GP-PLYP-D3(BJ)": -0.24, "CCSD(T)": -0.2}, {"member": "e⁻ + SnFBr3 → SnFBr2 + Br⁻", "ωB97M-V": -0.32, "PBE0-D3(BJ)": -0.32, "r²SCAN-D4": -0.39, "B2GP-PLYP-D3(BJ)": -0.27, "CCSD(T)": -0.24}, {"member": "e⁻ + SnBr4 → SnBr3 + Br⁻", "ωB97M-V": -0.35, "PBE0-D3(BJ)": -0.36, "r²SCAN-D4": -0.44, "B2GP-PLYP-D3(BJ)": -0.31, "CCSD(T)": -0.29}], "agreement": {"margin": 0.05, "all methods": {"on_each_member's_sign": {"agree": 4, "disagree": 0}, "on_each_pair's_order": {"agree": 2, "disagree": 0, "too_close_to_tell": 4}}, "PBE0-D3(BJ) against ωB97M-V": {"on_each_member's_sign": {"agree": 4, "disagree": 0}, "on_each_pair's_order": {"agree": 2, "disagree": 0, "too_close_to_tell": 4}, "mean_difference": 0.005, "mean_absolute_difference_as_percent_of_the_mean_size": 3.3, "mean_absolute_difference_in_changes_between_members_as_percent_of_their_mean_size": null}, "r²SCAN-D4 against ωB97M-V": {"on_each_member's_sign": {"agree": 4, "disagree": 0}, "on_each_pair's_order": {"agree": 2, "disagree": 0, "too_close_to_tell": 4}, "mean_difference": -0.065, "mean_absolute_difference_as_percent_of_the_mean_size": 21.1, "mean_absolute_difference_in_changes_between_members_as_percent_of_their_mean_size": null}, "B2GP-PLYP-D3(BJ) against ωB97M-V": {"on_each_member's_sign": {"agree": 4, "disagree": 0}, "on_each_pair's_order": {"agree": 2, "disagree": 0, "too_close_to_tell": 4}, "mean_difference": 0.055, "mean_absolute_difference_as_percent_of_the_mean_size": 17.9, "mean_absolute_difference_in_changes_between_members_as_percent_of_their_mean_size": null}, "CCSD(T) against ωB97M-V": {"on_each_member's_sign": {"agree": 4, "disagree": 0}, "on_each_pair's_order": {"agree": 2, "disagree": 0, "too_close_to_tell": 4}, "mean_difference": 0.0875, "mean_absolute_difference_as_percent_of_the_mean_size": 28.5, "mean_absolute_difference_in_changes_between_members_as_percent_of_their_mean_size": null}}}, {"quantity": "the threshold at 0 K of dissociative ionisation, in eV", "methods_and_checks": ["A threshold is the least energy that an electron has to bring for the parts at rest, with no barrier or resonance calculated, and a negative one means that the step gives out energy. Single points in PySCF, in a triple-zeta basis with diffuse functions (quadruple zeta for CCSD(T)), on ωB97X-D3(BJ) structures, with a shared spin–orbit shift and, unless the value is vertical, zero-point energy. A member may never have been made. Each ion has the lowest form that any start reached. Other isomers weren't searched for, and may lie lower. The check that follows covers only the members that are marked as within it. On 16 measured thresholds of dissociative ionisation (of halomethanes, three hydrides and three carbonyls), ωB97M-V is off by a mean of 0.25 eV (2.1%), which passes the limit of 3% that was set beforehand, as do its trends."], "members": [{"member": "e⁻ + SnF3Br → SnF3⁺ + Br + 2 e⁻", "ωB97M-V": 13.11, "PBE0-D3(BJ)": 13.17, "r²SCAN-D4": 13.22, "B2GP-PLYP-D3(BJ)": 13.2, "CCSD(T)": 13.2}, {"member": "e⁻ + SnF2Br2 → SnF2Br⁺ + Br + 2 e⁻", "ωB97M-V": 12.23, "PBE0-D3(BJ)": 12.29, "r²SCAN-D4": 12.35, "B2GP-PLYP-D3(BJ)": 12.29, "CCSD(T)": 12.31}, {"member": "e⁻ + SnFBr3 → SnFBr2⁺ + Br + 2 e⁻", "ωB97M-V": 11.61, "PBE0-D3(BJ)": 11.65, "r²SCAN-D4": 11.71, "B2GP-PLYP-D3(BJ)": 11.64, "CCSD(T)": 11.67}, {"member": "e⁻ + SnBr4 → SnBr3⁺ + Br + 2 e⁻", "ωB97M-V": 11.14, "PBE0-D3(BJ)": 11.17, "r²SCAN-D4": 11.22, "B2GP-PLYP-D3(BJ)": 11.15, "CCSD(T)": 11.19}], "agreement": {"margin": 0.05, "all methods": {"on_each_member's_sign": {"agree": 4, "disagree": 0}, "on_each_pair's_order": {"agree": 6, "disagree": 0}}, "PBE0-D3(BJ) against ωB97M-V": {"on_each_member's_sign": {"agree": 4, "disagree": 0}, "on_each_pair's_order": {"agree": 6, "disagree": 0}, "mean_difference": 0.0475, "mean_absolute_difference_as_percent_of_the_mean_size": 0.4, "mean_absolute_difference_in_changes_between_members_as_percent_of_their_mean_size": 1.7}, "r²SCAN-D4 against ωB97M-V": {"on_each_member's_sign": {"agree": 4, "disagree": 0}, "on_each_pair's_order": {"agree": 6, "disagree": 0}, "mean_difference": 0.103, "mean_absolute_difference_as_percent_of_the_mean_size": 0.9, "mean_absolute_difference_in_changes_between_members_as_percent_of_their_mean_size": 2.0}, "B2GP-PLYP-D3(BJ) against ωB97M-V": {"on_each_member's_sign": {"agree": 4, "disagree": 0}, "on_each_pair's_order": {"agree": 6, "disagree": 0}, "mean_difference": 0.0475, "mean_absolute_difference_as_percent_of_the_mean_size": 0.4, "mean_absolute_difference_in_changes_between_members_as_percent_of_their_mean_size": 4.1}, "CCSD(T) against ωB97M-V": {"on_each_member's_sign": {"agree": 4, "disagree": 0}, "on_each_pair's_order": {"agree": 6, "disagree": 0}, "mean_difference": 0.07, "mean_absolute_difference_as_percent_of_the_mean_size": 0.6, "mean_absolute_difference_in_changes_between_members_as_percent_of_their_mean_size": 2.1}}}, {"quantity": "the threshold at 0 K of dissociative attachment, with the electron on what remains, in eV", "methods_and_checks": ["A threshold is the least energy that an electron has to bring for the parts at rest, with no barrier or resonance calculated, and a negative one means that the step gives out energy. Single points in PySCF, in a triple-zeta basis with diffuse functions (quadruple zeta for CCSD(T)), on ωB97X-D3(BJ) structures, with a shared spin–orbit shift and, unless the value is vertical, zero-point energy. A member may never have been made. Each ion has the lowest form that any start reached. Other isomers weren't searched for, and may lie lower. Thresholds of attachment aren't checked against measurements."], "members": [{"member": "e⁻ + SnF3Br → SnF3⁻ + Br", "ωB97M-V": -1.17, "PBE0-D3(BJ)": -1.01, "r²SCAN-D4": -0.96, "B2GP-PLYP-D3(BJ)": -1.15, "CCSD(T)": -1.07}, {"member": "e⁻ + SnF2Br2 → SnF2Br⁻ + Br", "ωB97M-V": -1.15, "PBE0-D3(BJ)": -1.0, "r²SCAN-D4": -0.97, "B2GP-PLYP-D3(BJ)": -1.12, "CCSD(T)": -1.07}, {"member": "e⁻ + SnFBr3 → SnFBr2⁻ + Br", "ωB97M-V": -1.13, "PBE0-D3(BJ)": -1.0, "r²SCAN-D4": -0.98, "B2GP-PLYP-D3(BJ)": -1.11, "CCSD(T)": -1.07}, {"member": "e⁻ + SnBr4 → SnBr3⁻ + Br", "ωB97M-V": -1.13, "PBE0-D3(BJ)": -1.01, "r²SCAN-D4": -1.01, "B2GP-PLYP-D3(BJ)": -1.11, "CCSD(T)": -1.1}], "agreement": {"margin": 0.05, "all methods": {"on_each_member's_sign": {"agree": 4, "disagree": 0}, "on_each_pair's_order": {"agree": 0, "disagree": 0, "too_close_to_tell": 6}}, "PBE0-D3(BJ) against ωB97M-V": {"on_each_member's_sign": {"agree": 4, "disagree": 0}, "on_each_pair's_order": {"agree": 0, "disagree": 0, "too_close_to_tell": 6}, "mean_difference": 0.14, "mean_absolute_difference_as_percent_of_the_mean_size": 12.2, "mean_absolute_difference_in_changes_between_members_as_percent_of_their_mean_size": null}, "r²SCAN-D4 against ωB97M-V": {"on_each_member's_sign": {"agree": 4, "disagree": 0}, "on_each_pair's_order": {"agree": 0, "disagree": 0, "too_close_to_tell": 6}, "mean_difference": 0.165, "mean_absolute_difference_as_percent_of_the_mean_size": 14.4, "mean_absolute_difference_in_changes_between_members_as_percent_of_their_mean_size": null}, "B2GP-PLYP-D3(BJ) against ωB97M-V": {"on_each_member's_sign": {"agree": 4, "disagree": 0}, "on_each_pair's_order": {"agree": 0, "disagree": 0, "too_close_to_tell": 6}, "mean_difference": 0.0225, "mean_absolute_difference_as_percent_of_the_mean_size": 2.0, "mean_absolute_difference_in_changes_between_members_as_percent_of_their_mean_size": null}, "CCSD(T) against ωB97M-V": {"on_each_member's_sign": {"agree": 4, "disagree": 0}, "on_each_pair's_order": {"agree": 0, "disagree": 0, "too_close_to_tell": 6}, "mean_difference": 0.0675, "mean_absolute_difference_as_percent_of_the_mean_size": 5.9, "mean_absolute_difference_in_changes_between_members_as_percent_of_their_mean_size": null}}}]}